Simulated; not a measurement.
{"material": "amorphous SiO₂/largely crystalline HfO₂ with an oxide layer of 75% Al and 25% Ag", "family": "dipole layers between amorphous silica and largely crystalline hafnia", "design": {"dopant": "Al", "codopant": "Ag", "share": 25}, "added_cations_1e14_per_cm2": {"Ag": 1.81, "Al": 5.44}, "method": "Learned potentials made this structure. NEP89 quenched the two films, and PET-MAD relaxed them, and then, with every mass set to 25 u, melted the middle of the stack at 5000 K, held it at 3200 K for 4.5 ps, cooled it to 1400 K in 9 ps and then to 100 K, and relaxed it. r²SCAN at 500 eV (PAW, Γ point, dipole correction) then relaxed it for up to 12 steps, towards 0.12 eV/Å. Atoms tagged 0 stayed where the potentials put them, and those tagged 2 moved as one body. The undoped stacks' and crystalline oxides' values were calculated beforehand in the DFT code, with the same PAW files. A threshold shift is the vacuum step of a blank, which is the same stack with a layer of HfO₂, less this stack's.", "check_against_measurements": "This method missed its check: for six elements, differences between mean shifts were 0.32 V off, where 0.25 was allowed and predicting no change gives 0.44. That supports a large change's direction, and not its size. The other quantities are unchecked. No measured shift was compared for Ag. Measured with Al alone, in other stacks: +40 mV for each 10¹⁴/cm² (Suarez-Segovia et al., IEEE Electron Device Letters), and +0.12 V for 0.56 nm of its oxide (Zheng et al., IEEE Transactions on Electron Devices, 2022).", "limits": "There is no silicon channel, gate metal or fixed charge, and the layer was put at the interface by hand. The potentials have no explicit long-range electrostatics. PET-MAD's energies favour large dipoles more than r²SCAN's do, so it probably exaggerates differences between layers. The slab's free faces can set its gap. The melt's height is fixed by an assumed volume for each oxide, which the added thickness mostly repeats.", "note": "This is one small glass. Its step scatters from glass to glass by 0.6 to 1.2 V, depending on the layer, so only the mean of many is a prediction. A state's shares are as the DFT code divides it among the atoms, and another division would give other shares.", "zero_of_the_shifts": "The blank only adds HfO₂ to HfO₂, which should shift nothing, yet its vacuum step lies 0.26 ± 0.05 V from that of the stack with no layer, for an unknown cause. So the zero of these shifts is unsure by about that much, and those from the blank were mostly more negative than the measured ones.", "threshold_shift_of_all_cells_V": {"mean": -0.353, "standard_error": 0.078, "cells": 125, "mean_from_the_stack_with_no_layer": -0.095}, "r2SCAN": {"vacuum_step_hafnia_less_silica_eV": -1.915, "slab_gap_eV": 2.592, "highest_filled_state_shares": {"O": 0.36, "Si": 0.02, "Hf": 0.0, "Al": 0.01, "Ag": 0.61}, "lowest_empty_state_shares": {"O": 0.51, "Si": 0.01, "Hf": 0.46, "Al": 0.02, "Ag": 0.0}, "threshold_shift_V": 0.019, "largest_force_left_eV_per_angstrom": 0.053, "dopants": {"Ag": {"effective_coordination_number": 3.49, "oxygen_bond_angstrom": 2.344, "share_of_its_oxygens_on_Si": 0.71, "share_of_its_oxygens_on_Hf": 0.57}, "Al": {"effective_coordination_number": 4.07, "oxygen_bond_angstrom": 1.78, "share_of_its_oxygens_on_Si": 0.25, "share_of_its_oxygens_on_Hf": 0.75}}, "Si_O_Si_bridges": 40, "oxygens_on_one_Si": 16, "O_O_bonds": 0}, "structure_from_the_learned_potentials": {"cell_angstrom": [10.5, 10.5, 28.0], "elements": "O O O O Si Si O Si Si Si Si O O Si O O O O Si O O O Si O O O Si Si O Si Si Si Si O O O O Si O O O Si O Si O O O O Si O O O O O O Si Si O Si O O O O O Si O O O O Si O O Hf O O O O O O O O O O O O O O Hf O Hf O Hf O O Hf O O O O O Hf Hf O Hf O O O O O Hf O Hf Hf Hf O Hf O Hf O Hf O O O O O O Hf Hf Hf O Hf O O O Hf Hf Hf O O O O Hf Hf O O Al O Ag O O O Al O Al Ag Al O O O Al O Al", "tags": "111001101011111101001001001001000101011101111011100000110100111010100101112111121122211222112212121121212222222112221212121211122212112121121112111111111111111111", "positions_angstrom": [[1.189, 2.572, 9.584], [1.794, 4.596, 13.403], [3.993, 4.584, 11.965], [1.158, 9.436, 7.096], [10.282, 9.322, 7.902], [8.358, 6.017, 11.045], [3.698, 9.105, 12.372], [3.871, 9.848, 6.41], [1.545, 1.604, 10.861], [7.702, 5.45, 6.362], [3.797, 0.209, 9.305], [4.512, 7.257, 10.729], [1.486, 4.787, 10.891], [9.719, 7.509, 19.179], [5.43, 6.453, 13.267], [0.263, 1.047, 11.689], [6.388, 6.367, 6.163], [1.135, 8.658, 12.086], [8.786, 3.986, 8.755], [4.925, 8.612, 6.24], [10.314, 4.53, 8.68], [4.45, 1.598, 8.732], [5.206, 7.167, 6.923], [10.427, 8.446, 15.133], [5.641, 7.363, 8.488], [8.546, 9.056, 5.322], [4.983, 4.909, 13.181], [4.771, 2.083, 7.219], [7.656, 3.997, 5.627], [1.182, 4.203, 9.415], [1.164, 9.407, 5.484], [3.706, 4.853, 7.819], [9.131, 0.048, 5.725], [4.792, 5.018, 9.078], [3.899, 6.18, 6.883], [9.207, 9.437, 11.898], [9.299, 10.493, 7.355], [9.449, 0.459, 12.517], [6.308, 8.844, 12.017], [8.142, 6.262, 12.645], [9.624, 7.906, 7.442], [10.31, 8.555, 11.054], [6.222, 3.871, 13.395], [9.359, 9.611, 15.25], [4.867, 9.905, 10.186], [0.422, 7.996, 5.076], [2.475, 0.445, 10.216], [6.889, 6.278, 10.414], [5.446, 6.382, 9.728], [3.931, 3.467, 6.987], [6.352, 2.299, 7.086], [4.395, 0.877, 6.175], [0.125, 0.099, 5.019], [2.744, 9.601, 5.226], [7.897, 8.929, 15.046], [2.352, 9.024, 13.242], [9.46, 7.758, 5.806], [9.605, 7.079, 10.717], [7.792, 2.586, 6.433], [8.871, 6.288, 5.586], [8.549, 4.423, 10.388], [9.708, 0.263, 14.153], [2.43, 2.509, 11.876], [8.246, 1.367, 5.443], [4.841, 8.745, 11.32], [8.867, 2.793, 7.644], [2.378, 10.41, 14.141], [2.251, 5.004, 8.517], [7.91, 5.144, 7.967], [2.418, 4.134, 12.046], [3.472, 9.816, 7.998], [0.02, 9.236, 9.539], [5.831, 3.458, 15.339], [3.695, 6.792, 17.097], [1.364, 9.316, 22.978], [1.971, 2.533, 15.54], [1.239, 5.633, 15.824], [2.505, 7.771, 14.323], [3.113, 5.886, 19.404], [6.606, 5.818, 22.981], [1.499, 7.867, 17.197], [10.019, 3.583, 14.774], [1.678, 7.566, 21.162], [9.421, 9.321, 22.929], [9.418, 5.825, 22.936], [3.026, 9.226, 19.213], [1.081, 0.436, 18.163], [5.459, 0.568, 22.55], [4.208, 4.075, 20.968], [8.05, 5.821, 21.459], [6.067, 7.578, 17.24], [4.551, 7.499, 18.833], [4.208, 0.568, 20.964], [6.934, 4.07, 21.166], [6.993, 7.816, 13.5], [6.933, 0.569, 21.165], [4.264, 4.785, 14.689], [4.164, 5.828, 22.927], [10.124, 2.316, 17.451], [6.503, 5.623, 15.693], [5.462, 4.07, 22.553], [4.508, 0.55, 18.747], [6.932, 7.57, 21.168], [4.535, 4.015, 18.908], [1.681, 0.568, 21.161], [9.46, 0.57, 20.975], [9.42, 2.319, 22.93], [6.607, 9.32, 22.981], [1.679, 4.072, 21.156], [2.796, 9.317, 21.445], [4.165, 9.321, 22.918], [9.614, 0.52, 18.678], [4.816, 6.778, 15.406], [0.216, 0.568, 22.556], [9.46, 4.072, 20.976], [5.458, 7.569, 22.554], [6.103, 3.866, 17.499], [0.216, 4.069, 22.557], [0.184, 6.223, 18.945], [0.214, 7.567, 22.56], [5.536, 9.275, 18.943], [1.362, 5.814, 22.98], [8.323, 2.312, 19.142], [1.363, 2.322, 22.973], [8.173, 1.388, 12.338], [3.043, 2.233, 19.309], [9.652, 4.148, 18.888], [2.799, 5.82, 21.448], [8.048, 9.32, 21.458], [4.166, 2.32, 22.918], [1.87, 2.308, 17.59], [6.607, 2.319, 22.977], [5.564, 2.234, 19.201], [5.511, 8.423, 14.759], [8.05, 2.319, 21.456], [7.175, 5.853, 17.646], [2.798, 2.321, 21.443], [5.65, 5.802, 19.054], [8.255, 5.573, 19.434], [9.461, 7.566, 20.975], [3.273, 4.051, 17.387], [1.941, 5.764, 17.761], [7.17, 9.278, 17.537], [4.208, 7.568, 20.965], [8.81, 4.62, 17.137], [1.546, 9.23, 18.273], [0.025, 8.942, 19.139], [6.327, 1.001, 13.441], [9.08, 10.217, 16.822], [8.111, 9.76, 19.263], [4.725, 1.874, 14.833], [9.151, 3.139, 16.156], [3.398, 0.853, 17.005], [1.245, 7.425, 15.487], [8.647, 3.549, 12.918], [1.182, 4.057, 14.872], [1.073, 4.018, 18.44], [7.541, 2.467, 16.104], [6.287, 0.616, 17.468], [3.146, 1.149, 15.161], [8.53, 7.57, 18.029], [6.886, 2.25, 17.93]]}, "structure_after_r2SCAN": {"cell_angstrom": [10.5, 10.5, 28.0], "elements": "O O O O Si Si O Si Si Si Si O O Si O O O O Si O O O Si O O O Si Si O Si Si Si Si O O O O Si O O O Si O Si O O O O Si O O O O O O Si Si O Si O O O O O Si O O O O Si O O Hf O O O O O O O O O O O O O O Hf O Hf O Hf O O Hf O O O O O Hf Hf O Hf O O O O O Hf O Hf Hf Hf O Hf O Hf O Hf O O O O O O Hf Hf Hf O Hf O O O Hf Hf Hf O O O O Hf Hf O O Al O Ag O O O Al O Al Ag Al O O O Al O Al", "tags": "111001101011111101001001001001000101011101111011100000110100111010100101112111121122211222112212121121212222222112221212121211122212112121121112111111111111111111", "positions_angstrom": [[1.04, 2.525, 9.5], [1.599, 4.385, 13.324], [3.786, 4.351, 11.736], [1.158, 9.436, 7.096], [10.282, 9.322, 7.902], [8.31, 5.863, 10.999], [3.532, 8.874, 12.334], [3.871, 9.848, 6.41], [1.343, 1.484, 10.748], [7.702, 5.45, 6.362], [3.747, 0.222, 9.292], [4.414, 7.18, 10.638], [1.309, 4.699, 10.839], [9.446, 6.901, 18.908], [5.309, 6.046, 13.066], [0.084, 0.842, 11.557], [6.388, 6.367, 6.163], [1.007, 8.331, 11.972], [8.786, 3.986, 8.755], [4.925, 8.612, 6.24], [10.282, 4.589, 8.617], [4.45, 1.598, 8.732], [5.206, 7.167, 6.923], [10.233, 7.995, 14.831], [5.641, 7.363, 8.488], [8.546, 9.056, 5.322], [4.824, 4.518, 12.937], [4.771, 2.083, 7.219], [7.656, 3.997, 5.627], [1.128, 4.17, 9.332], [1.164, 9.407, 5.484], [3.706, 4.853, 7.819], [9.131, 0.048, 5.725], [4.816, 4.974, 9.038], [3.899, 6.18, 6.883], [9.082, 9.196, 11.762], [9.299, 10.493, 7.355], [9.279, 0.209, 12.386], [6.149, 8.697, 12.006], [8.121, 6.018, 12.6], [9.624, 7.906, 7.442], [10.214, 8.353, 10.943], [6.014, 3.426, 13.07], [9.167, 9.154, 15.033], [4.748, 9.91, 10.256], [0.422, 7.996, 5.076], [2.354, 0.406, 10.097], [6.827, 6.191, 10.436], [5.422, 6.342, 9.689], [3.931, 3.467, 6.987], [6.352, 2.299, 7.086], [4.395, 0.877, 6.175], [0.125, 0.099, 5.019], [2.744, 9.601, 5.226], [7.695, 8.46, 14.893], [2.168, 8.621, 13.147], [9.46, 7.758, 5.806], [9.524, 6.893, 10.588], [7.792, 2.586, 6.433], [8.871, 6.288, 5.586], [8.495, 4.287, 10.363], [9.473, -0.102, 14.027], [2.175, 2.345, 11.833], [8.246, 1.367, 5.443], [4.694, 8.651, 11.275], [8.867, 2.793, 7.644], [2.081, 9.956, 14.072], [2.251, 5.004, 8.517], [7.91, 5.144, 7.967], [2.215, 3.968, 11.951], [3.472, 9.816, 7.998], [-0.001, 9.149, 9.519], [5.667, 2.948, 15.025], [3.402, 6.221, 16.846], [1.074, 8.661, 22.698], [1.733, 2.05, 15.296], [0.889, 5.108, 15.623], [2.324, 7.299, 14.149], [2.84, 5.264, 19.14], [6.317, 5.163, 22.701], [1.193, 7.292, 16.951], [9.805, 3.007, 14.505], [1.389, 6.911, 20.881], [9.132, 8.666, 22.648], [9.128, 5.17, 22.656], [2.746, 8.59, 18.953], [0.822, -0.155, 17.943], [5.169, -0.087, 22.27], [3.919, 3.42, 20.688], [7.761, 5.166, 21.179], [5.804, 6.948, 16.998], [4.28, 6.88, 18.571], [3.919, -0.087, 20.683], [6.644, 3.415, 20.885], [6.778, 7.45, 13.348], [6.643, -0.086, 20.885], [4.089, 4.323, 14.417], [3.875, 5.173, 22.646], [9.874, 1.719, 17.185], [6.293, 5.054, 15.438], [5.173, 3.415, 22.273], [4.243, -0.056, 18.471], [6.643, 6.915, 20.888], [4.254, 3.401, 18.623], [1.392, -0.087, 20.881], [9.171, -0.086, 20.695], [9.131, 1.664, 22.65], [6.318, 8.665, 22.701], [1.389, 3.417, 20.875], [2.507, 8.662, 21.165], [3.876, 8.666, 22.638], [9.346, -0.096, 18.453], [4.59, 6.274, 15.21], [-0.074, -0.087, 22.276], [9.17, 3.417, 20.696], [5.168, 6.914, 22.274], [5.819, 3.25, 17.199], [-0.073, 3.414, 22.277], [-0.111, 5.601, 18.686], [-0.076, 6.912, 22.279], [5.254, 8.664, 18.643], [1.073, 5.159, 22.699], [8.038, 1.675, 18.86], [1.074, 1.666, 22.692], [8.002, 1.122, 12.2], [2.765, 1.618, 19.042], [9.372, 3.517, 18.606], [2.509, 5.164, 21.168], [7.759, 8.665, 21.177], [3.876, 1.665, 22.637], [1.584, 1.73, 17.332], [6.317, 1.664, 22.697], [5.299, 1.617, 18.911], [5.295, 7.958, 14.649], [7.761, 1.664, 21.176], [6.917, 5.234, 17.39], [2.508, 1.666, 21.163], [5.37, 5.17, 18.782], [7.965, 4.919, 19.164], [9.171, 6.911, 20.695], [2.982, 3.487, 17.128], [1.643, 5.18, 17.515], [6.901, 8.677, 17.23], [3.918, 6.913, 20.685], [8.54, 3.985, 16.858], [1.264, 8.639, 18.028], [-0.245, 8.33, 18.909], [6.102, 0.573, 13.127], [8.875, 9.654, 16.617], [7.827, 9.123, 18.982], [4.497, 1.408, 14.571], [8.92, 2.515, 15.863], [3.152, 0.327, 16.747], [0.986, 6.89, 15.232], [8.392, 3.337, 12.742], [0.932, 3.565, 14.643], [0.805, 3.416, 18.216], [7.304, 1.863, 15.816], [6.024, 0.002, 17.172], [2.931, 0.698, 14.954], [8.267, 6.945, 17.759], [6.61, 1.636, 17.618]]}, "run_times": ["melt and quench of 2 cells with the learned potential PET-MAD, 64 runs (162 atoms): 2,179 to 6,500 s each on 4 vCPUs (AMD EPYC, Intel Xeon).", "r²SCAN relaxation, 127 runs (162 atoms): 92 to 948 s each on 16 vCPUs (AMD EPYC, Intel Xeon).", "HSE06 single point, 4 runs (162 atoms): 328 to 1,134 s each on 16 vCPUs (AMD EPYC, Intel Xeon)."]}